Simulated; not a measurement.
{"formula": "CaMg(CO3)2", "space_group": "R-3", "property": "the thermal expansion, the Grüneisen parameter, and the volume and bulk modulus when warm", "method": {"name": "quasi-harmonic phonons, starting from the crystal as relaxed in r²SCAN", "program": "The DFT code; the learned potential PET-OMAD; the learned potential PET-MAD; the learned potential PET-OMat", "settings": {"functional": "PBEsol", "axes": false}, "run_in": "PBEsol", "by_quantity": ["bulk modulus: PBEsol, Reuss's bound at 300 K, on the crystal relaxed again in that", "Grüneisen parameter: PBEsol, quasi-harmonic to first order, at 300 K, on the crystal relaxed again in that", "heat capacity: PBEsol, quasi-harmonic to first order, at constant pressure, with the electrons' part, if any, at 300 K, on the crystal relaxed again in that", "linear thermal expansion: PBEsol, quasi-harmonic to first order, at 300 K, on the crystal relaxed again in that; a mean over directions", "mean linear thermal expansion: PBEsol, quasi-harmonic to first order, on the crystal relaxed again in that; a mean over directions"], "in_general": "Phonons at a few wavevectors are calculated with the crystal pulled and pushed, after relaxing it in the chosen functional. Grüneisen's relation gives the expansion, at the volume of 0 K. Further anharmonicity and magnetic disorder are left out. For 50 simple crystals at 300 K, PBEsol and r²SCAN were typically 5–10% off measurement, and one time in ten a quarter off (Adachi, 2009; Corruccini and Gniewek, 1961; others). The DFT code gives the forces and stresses. Our own scripts take the compliance and the phonons by finite differences, and sum over the modes. Learned potentials, on structures that they relaxed, usually guide the choice of wavevectors and swelling.", "caveats": ["Learned potentials only chose its wavevectors and screened its stability.", "This first-order formula was chosen here over the full quasi-harmonic one because it matched measured expansions better, and this crystal may have been among those compared."]}, "caution": "Some of these results are doubtful; see the notes after them.", "values": {"mean_linear_thermal_expansion_at_300_K_by_PBEsol_in_10⁻⁶/K": 10.2, "mean_linear_thermal_expansion_from_300_to_1000_K_by_PBEsol_in_10⁻⁶/K": 11.9, "mean_Grüneisen_parameter_at_300_K_by_PBEsol": 1.09, "thermal_pressure_coefficient_at_300_K_by_PBEsol_in_MPa/K": 2.65, "Reuss_bulk_modulus_at_300_K_by_PBEsol_in_GPa": "84.8 (and 90.2 at 0 K without vibrations)", "heat_capacity_at_constant_pressure_at_300_K_by_PBEsol_in_J/(K·mol_of_atoms)": 15.8, "volume_at_300_K_with_vibrations_by_PBEsol_in_Å³_per_atom": "10.79 (and 10.62 without them)", "mean_linear_thermal_expansion_at_300_K_in_the_full_quasi-harmonic_approximation_by_PBEsol_in_10⁻⁶/K": 10.7, "share_of_the_positive_part_of_the_expansion_at_300_K_that_modes_with_a_negative_Grüneisen_parameter_cancel_by_PBEsol_in_%": 5}, "structure": {"cell": {"a": 4.81, "c": 15.938}, "sites": [["Ca", "3a", 0, 0, 0], ["Mg", "3b", 0, 0, 0.5], ["C", "6c", 0, 0, 0.2427], ["O", "18f", 0.0344, 0.2827, 0.2437]], "relaxed_in": "r²SCAN", "starting_structure": "a measured one from the Crystallography Open Database"}, "notes_on_the_results": {"notes": ["Thermal expansion, quasi-harmonic to first order, in the DFT code with PBEsol, after relaxing the crystal again in that method, to 10.62 Å³ per atom. The phonons are frozen waves at 2 special wavevectors, in supercells of up to 40 atoms, with the crystal pulled and pushed by up to 0.8%. As a check, a set that samples the zone more coarsely (2 special wavevectors, in supercells of up to 20 atoms) gives a mean coefficient of 10.5 × 10⁻⁶/K and a mean Grüneisen parameter of 1.13. Both sets were chosen by the learned potentials PET-OMAD and PET-MAD, which give 9.5 and 8.7 × 10⁻⁶/K for the mean coefficient, on structures that the potentials relaxed and DFT didn't.", "At 300 K the mean linear coefficient is 10.2 × 10⁻⁶/K. The mean coefficient is 3.9 at 100 K, 8.4 at 200 K, 11.1 at 400 K, 11.6 at 500 K, 12.2 at 700 K, 12.6 at 1000 K and 12.7 at 1300 K, and averages 11.9 from 300 to 1000 K. The modes and the stiffness are kept as at 0 K, so a real crystal's coefficient usually rises further when hot.", "At 300 K the coefficient is the mean Grüneisen parameter, 1.09, times the heat capacity, 2.43 J/(K cm³), over three times the bulk modulus, 86.6 GPa by Reuss's bound, all at the volume that zero-point motion gives at 0 K. The first two multiply to the thermal pressure coefficient, by which the pressure rises at fixed volume: 2.65 MPa/K. The full quasi-harmonic approximation, which lets the crystal soften as it swells and here, as a simplification, takes each frequency as a straight line in the strain, gives 10.7 × 10⁻⁶/K, and in insulators tends to overshoot.", "The lowest third of the modes, at 166 cm⁻¹ on average and with 63% of their kinetic energy on O, have a Grüneisen parameter of 0.75, and add 3.5 × 10⁻⁶/K to the mean coefficient. For the middle third (391 cm⁻¹, 63% on O) those are 1.76 and 6.5, and for the highest (1107 cm⁻¹, 54% on O) 0.21 and 0.2. In the coarser set of wavevectors the parameters differ from these by up to 0.05, and the frequencies by up to 2%. Modes with a negative Grüneisen parameter cancel 5% of what the rest adds. In the coarser set that share is 7%.", "Zero-point motion changes the static crystal's volume by +1.03%, and warming to 300 K by a further +0.51%, which makes 10.79 Å³ per atom. That takes the bulk modulus from the static crystal's 90.2 GPa to 84.8. The heat capacity at 300 K is 15.7 J/(K·mol of atoms) at constant volume, and 15.8 at constant pressure.", "The calculated modes' frequencies follow, in cm⁻¹ at the volume of 0 K, with each one's Grüneisen parameter under an even pressure in brackets. At q = (0, 0, 3/4), which stands for 25.0% of the zone: 2 × 57 (1.80), 93 (1.71), 2 × 142 (0.50), 2 × 171 (1.34), 195 (−0.11), 214 (1.01), 2 × 246 (1.55), 276 (1.42), 2 × 288 (2.12), 2 × 341 (2.43), 364 (1.61), 429 (1.44), 2 × 698 (0.29), 2 × 701 (0.33), 842 (−0.03), 852 (0.02), 1084 (0.32), 1084 (0.31), 2 × 1411 (0.33), 2 × 1432 (0.34). At q = (0, 1/2, 1/4), which stands for 75.0% of the zone: 100 (−0.84), 107 (−0.72), 143 (0.49), 157 (0.76), 168 (0.92), 184 (0.76), 190 (1.12), 198 (0.96), 226 (0.98), 242 (1.86), 260 (1.38), 281 (2.08), 289 (1.62), 307 (1.96), 320 (1.99), 339 (2.59), 346 (2.41), 371 (1.73), 686 (0.29), 689 (0.32), 697 (0.31), 702 (0.34), 837 (−0.05), 838 (−0.05), 1082 (0.31), 1083 (0.32), 1421 (0.32), 1460 (0.33), 1464 (0.31), 1526 (0.33). Here q is in the reciprocal axes of the conventional cell.", "In DFT the crystal is stable at the wavevectors that were calculated, near the volume that zero-point motion gives it, and hasn't been tested elsewhere. It is stable throughout the zone in the learned potentials PET-OMAD, PET-MAD and PET-OMat, on structures that the potentials relaxed and DFT didn't. Left out are defects, melting and other changes of phase, and any anharmonicity beyond the modes' shift with strain."]}, "run_times": {"this_calculation": ["PBEsol single point, 94 runs: from 4 s (10 atoms, 98 k-points) to 85 s (40 atoms, 24 k-points) on 4 vCPUs (Intel Xeon), summing to 48 min.", "PBEsol single point, 10 runs (40 atoms, 30 k-points): 6 to 22 s each on 16 vCPUs, summing to 2.6 min.", "PBEsol relaxation (10 atoms, 98 k-points, 7 steps): 48 s on 4 vCPUs (Intel Xeon).", "The learned potential PET-OMAD, relaxation, and quasi-harmonic phonons in supercells (10-atom unit cell): 46 s on 4 vCPUs (AMD EPYC).", "The learned potential PET-MAD, relaxation, and quasi-harmonic phonons in supercells (10-atom unit cell): 71 s on 4 vCPUs (AMD EPYC).", "The learned potential PET-OMat, relaxation, and quasi-harmonic phonons in supercells (10-atom unit cell): 45 s on 4 vCPUs (AMD EPYC).", "Together these used 4.1 vCPU-hours."]}}